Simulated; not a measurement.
{"formula": "HfN", "space_group": "Fm-3m", "property": "the elastic constants, and the bulk, shear and Young's moduli", "method": {"name": "small strains, starting from the crystal as relaxed in PBEsol", "program": "our DFT code", "run_in": "PBEsol", "as_run": ["Our DFT code strained the relaxed crystal, in PBEsol."], "in_general": "The cell is strained slightly along each independent direction, its atoms are relaxed, and the elastic constants are read from the stresses, in the ground state's own method and magnetic order. The moduli are Hill's means for a dense polycrystal at 0 K. They say how a perfect crystal gives at first, and nothing of when it yields or breaks. Our DFT code, VASP or ABINIT gives the forces and stresses, and our own scripts fit the constants to them. Outside our DFT code they also relax the atoms, and they correct VASP's stress for its cutoff."}, "notes": ["Our DFT code strained the relaxed crystal, in PBEsol."], "values": {"bulk_modulus_in_GPa": 286, "shear_modulus_in_GPa": 165, "Young's_modulus_in_GPa": 416}, "structure": {"cell": {"a": 4.501}, "sites": [["Hf", "4a", 0, 0, 0], ["N", "4b", 0.5, 0.5, 0.5]], "relaxed_in": "PBEsol", "starting_structure": "a measured one from the Crystallography Open Database"}, "notes_on_the_results": {"notes": ["Elastic constants in GPa (atoms relaxed under strains of about 2%): C₁₁ = 633, C₁₂ = 113, C₄₄ = 121.", "A polycrystal, by Hill's mean: bulk modulus 286 GPa, shear modulus 165 GPa, Young's modulus 416 GPa, Poisson's ratio 0.26."]}, "run_times": {"this_calculation": ["Our DFT code, PBEsol relaxation in a fixed cell for the elastic constants, 2 runs (2 atoms, 26×26×26 k-mesh, 1 step): 4 to 12 s each on 16 vCPUs (Intel Xeon)."]}}